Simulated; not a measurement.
{"material": "amorphous Ti₀.₈B₀.₂O₁.₆₃N₀.₁₈ on SiGe", "family": "amorphous insulators on silicon, germanium and other cubic channels", "design": {"channel": "SiGe", "host": "Ti", "guest": "B", "share": 0.2, "nitrogen": 0.1}, "what": "one periodic stack of amorphous Ti₀.₈B₀.₂O₁.₆₃N₀.₁₈ and SiGe(001), with two interfaces", "formula": "Ti36B9Ge44N9O88Si44", "method": "A stack is periodic, with two abrupt interfaces on SiGe(001), and has no native oxide, interlayer, hydrogen or fixed charge. The insulator has just enough extra anions to take the electrons of the faces' cut bonds. The channel is an unstrained, ordered cell of eight atoms, and not a random alloy. The insulator was melted and quenched between the faces by the learned potential PET-MAD, with every mass set to 25 u, under restraints that keep the channel whole, its back bonds free of anions, the anions apart and the film unpolarised. Then r²SCAN relaxed it for up to about eight steps at one k-point, with the channel's inner planes held, and lined up the two sides by the potentials at their atoms. The insulator's edges are medians over 6 cells of the glass alone, which PET-MAD quenched and r²SCAN relaxed. They are from PBE0 with 1/ε∞ of exact exchange, in one snapshot of PET-MAD's zero-point and 300 K vibrations. The channel's edges are HSE06's at r²SCAN's lattice, with the valence edge raised as spin–orbit coupling raises r²SCAN's. The code is our DFT code, but for the channel's lattice and spin–orbit shift and the glass's ε∞, which are VASP's.", "check_against_measurements": {"summary": "This method failed its check, against internal photoemission from one group on 12 channels and photoemission from seven groups on silicon. Between channels, a change in the insulator's conduction edge over the channel's valence edge was 0.68 eV off (root mean square), where 0.5 was allowed and predicting no change gives 0.70. A change of insulator was 0.69 eV off for electrons, against 0.64, and 0.87 for holes, against 0.92. Without silica, both were about twice as far off as predicting no change. Against internal photoemission, the conduction edges of insulators other than silica lay 0.5 eV too low on silicon, on average, and 0.5 eV too high on germanium. Barriers for holes were 0.7 eV too high on average, and Al₂O₃'s and HfO₂'s on silicon 0.9 to 2.3 eV too high. Nine of the alloy channels weren't compared, SiGe among them. The channel's gap, which the barrier for electrons subtracts, is unchecked, as are the density, the permittivity and the bonds.", "properties": {}}, "caveats": ["The potential feels no long-range field, and it sets where the ions near the interface end up, and so the interface's dipole. Melting eight pairs again in r²SCAN moved their mean barriers by up to 0.7 eV, and the standard errors leave that out.", "A stack has a gap if r²SCAN gives it over 0.3 eV at its one k-point. The others are averaged in, and the mean is unsound if they are the majority.", "By our own rule, a cell is partly crystallised if its cations' strongest Bragg peak is over half a perfect crystal's. Glassy ones have 0.15 to 0.4 of it, and some lie between.", "The hybrid's gaps of these glasses can miss those of real films by about 2 eV either way. Silica's is 9.9 eV against a measured 8.9 (Afanas'ev and Stesmans, 2000)."], "this_stack": {"electron_barrier_ev": 0.207, "hole_barrier_ev": 3.136, "r2scan_gap_at_one_k_point_ev": 0.306}, "mean_of_all_stacks": {"electron_barrier_ev": null, "hole_barrier_ev": null, "percent_with_a_gap": 40.0}, "partly_crystallised": false, "strongest_bragg_peak_of_the_cations": 0.182, "mean_atom_of_the_channel_faces": {"bonds_to_insulator_anions": 2.062, "bonds_to_insulator_cations": 0.062, "bonds_along_the_face": 0.0, "share_with_under_four_bonds": 0.0}, "largest_force_left_ev_angstrom": 0.413, "quench_ps": 14.1, "structure_from_learned_potential": {"lattice_angstrom": [[11.106, 0.0, 0.0], [0.0, 11.106, 0.0], [0.0, 0.0, 32.191]], "sites_fractional": [["Si", 0.9738, 0.9824, 0.4305], ["Ge", 0.2648, 0.2698, 0.4277], ["Si", 0.0257, 0.5136, 0.4281], ["Ge", 0.2255, 0.7313, 0.4275], ["Si", 0.5284, 0.0155, 0.428], ["Ge", 0.7283, 0.2295, 0.429], ["Si", 0.4585, 0.4859, 0.4414], ["Ge", 0.7721, 0.7728, 0.4304], ["Si", 0.1234, 0.3762, 0.3846], ["Ge", 0.3831, 0.1237, 0.3884], ["Si", 0.1143, 0.8776, 0.3881], ["Ge", 0.3789, 0.6214, 0.3892], ["Si", 0.6088, 0.3839, 0.3944], ["Ge", 0.8758, 0.1231, 0.3864], ["Si", 0.626, 0.8752, 0.386], ["Ge", 0.8807, 0.6228, 0.3888], ["Si", 0.0017, 0.2481, 0.3448], ["Ge", 0.2466, 0.0011, 0.3466], ["Si", 0.0011, 0.749, 0.3446], ["Ge", 0.2497, 0.5025, 0.3439], ["Si", 0.5039, 0.2537, 0.3463], ["Ge", 0.7477, 0.0005, 0.3433], ["Si", 0.5025, 0.7472, 0.346], ["Ge", 0.7421, 0.4995, 0.3483], ["Si", 0.1223, 0.125, 0.3019], ["Ge", 0.3778, 0.375, 0.3019], ["Si", 0.1223, 0.625, 0.3019], ["Ge", 0.3778, 0.875, 0.3019], ["Si", 0.6223, 0.125, 0.3019], ["Ge", 0.8778, 0.375, 0.3019], ["Si", 0.6223, 0.625, 0.3019], ["Ge", 0.8778, 0.875, 0.3019], ["Si", 0.0027, 0.0, 0.2588], ["Ge", 0.2472, 0.25, 0.2588], ["Si", 0.0027, 0.5, 0.2588], ["Ge", 0.2472, 0.75, 0.2588], ["Si", 0.5027, 0.0, 0.2588], ["Ge", 0.7472, 0.25, 0.2588], ["Si", 0.5027, 0.5, 0.2588], ["Ge", 0.7472, 0.75, 0.2588], ["Si", 0.1223, 0.375, 0.2156], ["Ge", 0.3778, 0.125, 0.2156], ["Si", 0.1223, 0.875, 0.2156], ["Ge", 0.3778, 0.625, 0.2156], ["Si", 0.6223, 0.375, 0.2156], ["Ge", 0.8778, 0.125, 0.2156], ["Si", 0.6223, 0.875, 0.2156], ["Ge", 0.8778, 0.625, 0.2156], ["Si", 0.0027, 0.25, 0.1725], ["Ge", 0.2472, 0.0, 0.1725], ["Si", 0.0027, 0.75, 0.1725], ["Ge", 0.2472, 0.5, 0.1725], ["Si", 0.5027, 0.25, 0.1725], ["Ge", 0.7472, 0.0, 0.1725], ["Si", 0.5027, 0.75, 0.1725], ["Ge", 0.7472, 0.5, 0.1725], ["Si", 0.1223, 0.125, 0.1294], ["Ge", 0.3778, 0.375, 0.1294], ["Si", 0.1223, 0.625, 0.1294], ["Ge", 0.3778, 0.875, 0.1294], ["Si", 0.6223, 0.125, 0.1294], ["Ge", 0.8778, 0.375, 0.1294], ["Si", 0.6223, 0.625, 0.1294], ["Ge", 0.8778, 0.875, 0.1294], ["Si", 0.9981, 0.0025, 0.0863], ["Ge", 0.2455, 0.2494, 0.0865], ["Si", 0.0034, 0.4959, 0.0843], ["Ge", 0.2475, 0.7542, 0.0831], ["Si", 0.5036, 0.9948, 0.0885], ["Ge", 0.7438, 0.255, 0.0876], ["Si", 0.5018, 0.5025, 0.0847], ["Ge", 0.7548, 0.7448, 0.0867], ["Si", 0.1081, 0.3522, 0.0407], ["Ge", 0.3819, 0.1226, 0.0483], ["Si", 0.1167, 0.8856, 0.0409], ["Ge", 0.3829, 0.6264, 0.0387], ["Si", 0.6209, 0.3745, 0.0424], ["Ge", 0.8856, 0.1427, 0.0448], ["Si", 0.621, 0.8654, 0.0472], ["Ge", 0.8924, 0.6345, 0.0405], ["Si", 0.0504, 0.2252, 0.98], ["Ge", 0.2364, 0.0319, 0.0023], ["Si", 0.045, 0.7312, 0.9951], ["Ge", 0.2344, 0.494, 0.0021], ["Si", 0.5174, 0.2232, 0.0045], ["Ge", 0.7265, 0.021, 0.0116], ["Si", 0.5324, 0.735, 0.9975], ["Ge", 0.7482, 0.5125, 0.0027], ["O", 0.0179, 0.0312, 0.7435], ["O", 0.4544, 0.2122, 0.5877], ["O", 0.2778, 0.2669, 0.7319], ["O", 0.4729, 0.9384, 0.4653], ["O", 0.8746, 0.1216, 0.6748], ["O", 0.3908, 0.1315, 0.6739], ["Ti", 0.4587, 0.6436, 0.5351], ["B", 0.1503, 0.2839, 0.8555], ["Ti", 0.299, 0.9939, 0.6809], ["O", 0.6219, 0.6221, 0.9809], ["O", 0.2644, 0.9951, 0.6218], ["O", 0.3632, 0.3784, 0.451], ["O", 0.7415, 0.9749, 0.6174], ["Ti", 0.4251, 0.5156, 0.6237], ["O", 0.7913, 0.9508, 0.8861], ["O", 0.395, 0.5645, 0.8266], ["O", 0.6093, 0.648, 0.5573], ["Ti", 0.9023, 0.0391, 0.9255], ["O", 0.6818, 0.9537, 0.8153], ["B", 0.6031, 0.3529, 0.7547], ["O", 0.5206, 0.5565, 0.8961], ["N", 0.6952, 0.2654, 0.7429], ["B", 0.7729, 0.2085, 0.771], ["O", 0.4826, 0.5569, 0.4841], ["O", 0.5386, 0.9583, 0.894], ["Ti", 0.2144, 0.6163, 0.7597], ["N", 0.9388, 0.0244, 0.8163], ["O", 0.1823, 0.3345, 0.8949], ["Ti", 0.392, 0.0602, 0.5891], ["O", 0.2766, 0.0243, 0.742], ["O", 0.6182, 0.6663, 0.8283], ["O", 0.3521, 0.0725, 0.9101], ["O", 0.8733, 0.1582, 0.889], ["O", 0.1439, 0.5568, 0.8983], ["O", 0.9018, 0.8472, 0.6927], ["O", 0.1401, 0.6211, 0.9924], ["Ti", 0.7614, 0.7702, 0.7122], ["O", 0.2133, 0.702, 0.8083], ["B", 0.6665, 0.289, 0.8884], ["N", 0.1915, 0.1684, 0.9698], ["O", 0.4176, 0.8778, 0.6843], ["O", 0.1337, 0.1647, 0.8521], ["Ti", 0.8554, 0.3624, 0.9187], ["O", 0.6119, 0.4198, 0.7913], ["Ti", 0.5489, 0.5206, 0.8381], ["O", 0.4347, 0.7972, 0.5325], ["Ti", 0.9715, 0.4618, 0.5261], ["N", 0.1401, 0.8949, 0.6786], ["O", 0.9574, 0.1103, 0.9753], ["O", 0.8015, 0.2416, 0.8109], ["Ti", 0.1835, 0.6531, 0.5782], ["O", 0.2735, 0.7638, 0.4777], ["O", 0.9527, 0.31, 0.5463], ["O", 0.9772, 0.4498, 0.4696], ["O", 0.2345, 0.0004, 0.4669], ["O", 0.7059, 0.251, 0.5633], ["Ti", 0.8594, 0.9462, 0.5811], ["O", 0.3519, 0.3964, 0.6549], ["O", 0.047, 0.9974, 0.9067], ["Ti", 0.7909, 0.0678, 0.8439], ["Ti", 0.1575, 0.1594, 0.7366], ["O", 0.9164, 0.406, 0.8662], ["B", 0.9302, 0.0495, 0.7729], ["O", 0.223, 0.9546, 0.8237], ["O", 0.6349, 0.1846, 0.8661], ["N", 0.3446, 0.5911, 0.5789], ["B", 0.8178, 0.6292, 0.7659], ["O", 0.5577, 0.4432, 0.6032], ["O", 0.0663, 0.2688, 0.7663], ["Ti", 0.0524, 0.7554, 0.682], ["Ti", 0.593, 0.2855, 0.601], ["O", 0.836, 0.5438, 0.537], ["Ti", 0.4715, 0.7313, 0.7032], ["Ti", 0.6629, 0.5778, 0.9204], ["Ti", 0.348, 0.9739, 0.7921], ["O", 0.7241, 0.7182, 0.479], ["O", 0.1812, 0.8134, 0.5626], ["O", 0.5063, 0.9574, 0.6068], ["B", 0.1259, 0.3654, 0.7837], ["O", 0.9949, 0.9653, 0.6171], ["O", 0.1265, 0.128, 0.6825], ["Ti", 0.8019, 0.4083, 0.8272], ["O", 0.436, 0.2671, 0.9655], ["Ti", 0.1288, 0.7312, 0.9005], ["Ti", 0.3445, 0.904, 0.4981], ["Ti", 0.7223, 0.1609, 0.6932], ["Ti", 0.634, 0.8073, 0.7983], ["Ti", 0.0801, 0.9992, 0.8509], ["O", 0.7695, 0.954, 0.9618], ["N", 0.7951, 0.494, 0.9486], ["O", 0.0317, 0.0613, 0.4682], ["O", 0.8118, 0.6165, 0.7223], ["Ti", 0.8299, 0.2142, 0.5297], ["O", 0.8598, 0.055, 0.5405], ["O", 0.5061, 0.3628, 0.7288], ["O", 0.1226, 0.6142, 0.4415], ["O", 0.6105, 0.1176, 0.9907], ["O", 0.4441, 0.8349, 0.8059], ["N", 0.6814, 0.413, 0.8707], ["Ti", 0.3483, 0.721, 0.837], ["O", 0.4125, 0.2688, 0.8817], ["O", 0.8231, 0.1006, 0.757], ["B", 0.1884, 0.4532, 0.9127], ["O", 0.4725, 0.6246, 0.6624], ["O", 0.6246, 0.1135, 0.4449], ["Ti", 0.6696, 0.8832, 0.9192], ["O", 0.7891, 0.2611, 0.4782], ["O", 0.7088, 0.7303, 0.9082], ["O", 0.3415, 0.0242, 0.5398], ["N", 0.1115, 0.7092, 0.6295], ["O", 0.1853, 0.2095, 0.4709], ["O", 0.0621, 0.8137, 0.8619], ["O", 0.7096, 0.2749, 0.9276], ["O", 0.0314, 0.7723, 0.9471], ["O", 0.1515, 0.3679, 0.8251], ["Ti", 0.7507, 0.6809, 0.533], ["O", 0.161, 0.4632, 0.7614], ["O", 0.8365, 0.7985, 0.5604], ["Ti", 0.6138, 0.9292, 0.6475], ["O", 0.6419, 0.0187, 0.6946], ["O", 0.0978, 0.6784, 0.7286], ["Ti", 0.3122, 0.2353, 0.9297], ["O", 0.5986, 0.7815, 0.7416], ["N", 0.3034, 0.7816, 0.8918], ["O", 0.2559, 0.4353, 0.949], ["O", 0.8385, 0.5388, 0.7925], ["O", 0.3563, 0.666, 0.7352], ["O", 0.8765, 0.8866, 0.4481], ["Ti", 0.4734, 0.1253, 0.8695], ["B", 0.1542, 0.0897, 0.4697], ["O", 0.9902, 0.327, 0.9506], ["O", 0.429, 0.0943, 0.816], ["O", 0.658, 0.7775, 0.6673], ["Ti", 0.3868, 0.8998, 0.9229], ["O", 0.3016, 0.9182, 0.9694], ["O", 0.7936, 0.7502, 0.7763], ["Ti", 0.9977, 0.0157, 0.681], ["Ti", 0.3955, 0.2897, 0.6945], ["Ti", 0.1398, 0.8786, 0.6133], ["O", 0.0902, 0.5467, 0.5502], ["O", 0.6386, 0.241, 0.6542], ["O", 0.52, 0.8187, 0.9553]]}, "structure_after_r2scan": {"lattice_angstrom": [[11.106, 0.0, 0.0], [0.0, 11.106, 0.0], [0.0, 0.0, 32.191]], "sites_fractional": [["Si", 0.9774, 0.989, 0.4268], ["Ge", 0.2654, 0.2693, 0.4276], ["Si", 0.027, 0.5204, 0.4257], ["Ge", 0.2293, 0.7347, 0.4274], ["Si", 0.5189, 0.0198, 0.4277], ["Ge", 0.7251, 0.2252, 0.4291], ["Si", 0.463, 0.4845, 0.4379], ["Ge", 0.7797, 0.779, 0.43], ["Si", 0.1213, 0.3742, 0.3855], ["Ge", 0.3823, 0.1293, 0.3862], ["Si", 0.1188, 0.879, 0.3876], ["Ge", 0.3791, 0.6236, 0.3887], ["Si", 0.6124, 0.3817, 0.3943], ["Ge", 0.8703, 0.124, 0.3847], ["Si", 0.6231, 0.8751, 0.3886], ["Ge", 0.8806, 0.6279, 0.3875], ["Si", 0.0005, 0.2482, 0.3442], ["Ge", 0.248, 0.0021, 0.3453], ["Si", 0.0036, 0.7515, 0.3439], ["Ge", 0.2488, 0.5007, 0.344], ["Si", 0.5058, 0.2559, 0.3451], ["Ge", 0.7434, 0.9968, 0.3431], ["Si", 0.5035, 0.7482, 0.3457], ["Ge", 0.7432, 0.4997, 0.3476], ["Si", 0.1223, 0.125, 0.3019], ["Ge", 0.3778, 0.375, 0.3019], ["Si", 0.1223, 0.625, 0.3019], ["Ge", 0.3778, 0.875, 0.3019], ["Si", 0.6223, 0.125, 0.3019], ["Ge", 0.8778, 0.375, 0.3019], ["Si", 0.6223, 0.625, 0.3019], ["Ge", 0.8778, 0.875, 0.3019], ["Si", 0.0027, 0.0, 0.2588], ["Ge", 0.2472, 0.25, 0.2588], ["Si", 0.0027, 0.5, 0.2588], ["Ge", 0.2472, 0.75, 0.2588], ["Si", 0.5027, 0.0, 0.2588], ["Ge", 0.7472, 0.25, 0.2588], ["Si", 0.5027, 0.5, 0.2588], ["Ge", 0.7472, 0.75, 0.2588], ["Si", 0.1223, 0.375, 0.2156], ["Ge", 0.3778, 0.125, 0.2156], ["Si", 0.1223, 0.875, 0.2156], ["Ge", 0.3778, 0.625, 0.2156], ["Si", 0.6223, 0.375, 0.2156], ["Ge", 0.8778, 0.125, 0.2156], ["Si", 0.6223, 0.875, 0.2156], ["Ge", 0.8778, 0.625, 0.2156], ["Si", 0.0027, 0.25, 0.1725], ["Ge", 0.2472, 0.0, 0.1725], ["Si", 0.0027, 0.75, 0.1725], ["Ge", 0.2472, 0.5, 0.1725], ["Si", 0.5027, 0.25, 0.1725], ["Ge", 0.7472, 0.0, 0.1725], ["Si", 0.5027, 0.75, 0.1725], ["Ge", 0.7472, 0.5, 0.1725], ["Si", 0.1223, 0.125, 0.1294], ["Ge", 0.3778, 0.375, 0.1294], ["Si", 0.1223, 0.625, 0.1294], ["Ge", 0.3778, 0.875, 0.1294], ["Si", 0.6223, 0.125, 0.1294], ["Ge", 0.8778, 0.375, 0.1294], ["Si", 0.6223, 0.625, 0.1294], ["Ge", 0.8778, 0.875, 0.1294], ["Si", 0.9955, 0.0057, 0.0868], ["Ge", 0.2461, 0.2516, 0.086], ["Si", 0.0037, 0.4961, 0.0849], ["Ge", 0.2456, 0.7569, 0.0851], ["Si", 0.5036, 0.995, 0.0887], ["Ge", 0.7497, 0.2507, 0.0859], ["Si", 0.5004, 0.5025, 0.0851], ["Ge", 0.7529, 0.7463, 0.0875], ["Si", 0.1129, 0.3623, 0.0399], ["Ge", 0.3828, 0.1204, 0.0474], ["Si", 0.1153, 0.8877, 0.0433], ["Ge", 0.3802, 0.635, 0.0412], ["Si", 0.6183, 0.3702, 0.0426], ["Ge", 0.8903, 0.1387, 0.0403], ["Si", 0.6235, 0.8685, 0.0471], ["Ge", 0.889, 0.6359, 0.0416], ["Si", 0.0413, 0.2018, 0.984], ["Ge", 0.2396, 0.0213, 0.0022], ["Si", 0.029, 0.7467, 0.997], ["Ge", 0.2253, 0.5212, 0.0063], ["Si", 0.52, 0.2167, 0.0033], ["Ge", 0.7313, 0.0162, 0.0088], ["Si", 0.5297, 0.7361, 0.0], ["Ge", 0.7446, 0.5113, 0.0053], ["O", 0.0287, 0.0354, 0.7417], ["O", 0.4976, 0.2015, 0.5923], ["O", 0.2693, 0.2859, 0.7226], ["O", 0.4389, 0.9557, 0.4629], ["O", 0.8903, 0.1152, 0.6742], ["O", 0.403, 0.133, 0.6726], ["Ti", 0.481, 0.6407, 0.5313], ["B", 0.1604, 0.3093, 0.8661], ["Ti", 0.303, 0.9973, 0.6826], ["O", 0.6135, 0.6183, 0.9835], ["O", 0.2826, 0.9946, 0.623], ["O", 0.3632, 0.3821, 0.4486], ["O", 0.7613, 0.9917, 0.6083], ["Ti", 0.4527, 0.5234, 0.6221], ["O", 0.7971, 0.917, 0.8847], ["O", 0.3853, 0.5456, 0.8258], ["O", 0.6289, 0.6462, 0.5557], ["Ti", 0.9321, 0.9663, 0.9268], ["O", 0.6875, 0.941, 0.8135], ["B", 0.6042, 0.3437, 0.7545], ["O", 0.5164, 0.5362, 0.8947], ["N", 0.6998, 0.2589, 0.7444], ["B", 0.7765, 0.201, 0.7724], ["O", 0.4968, 0.5529, 0.4808], ["O", 0.5408, 0.9464, 0.8933], ["Ti", 0.2333, 0.6051, 0.7615], ["N", 0.9443, 0.0177, 0.8127], ["O", 0.2023, 0.3549, 0.9042], ["Ti", 0.4237, 0.0534, 0.5952], ["O", 0.2847, 0.043, 0.7437], ["O", 0.5872, 0.6639, 0.827], ["O", 0.358, 0.0641, 0.9112], ["O", 0.9194, 0.0947, 0.8848], ["O", 0.1542, 0.571, 0.9048], ["O", 0.9248, 0.84, 0.695], ["O", 0.1296, 0.6435, 0.9882], ["Ti", 0.7813, 0.7621, 0.7127], ["O", 0.2347, 0.7178, 0.8027], ["B", 0.6829, 0.2688, 0.8874], ["N", 0.1917, 0.1613, 0.972], ["O", 0.3993, 0.8704, 0.6959], ["O", 0.1468, 0.1881, 0.8664], ["Ti", 0.8645, 0.3638, 0.9216], ["O", 0.6045, 0.4113, 0.7905], ["Ti", 0.539, 0.505, 0.8373], ["O", 0.4577, 0.7932, 0.5279], ["Ti", 0.9924, 0.468, 0.5234], ["N", 0.155, 0.8899, 0.6776], ["O", 0.9781, 0.073, 0.9641], ["O", 0.8052, 0.2276, 0.8127], ["Ti", 0.2074, 0.654, 0.5756], ["O", 0.2802, 0.7607, 0.4781], ["O", 0.9824, 0.3128, 0.5398], ["O", 0.9752, 0.4588, 0.4676], ["O", 0.2004, 0.9892, 0.4928], ["O", 0.7445, 0.2546, 0.5662], ["Ti", 0.8859, 0.9514, 0.576], ["O", 0.3736, 0.4039, 0.6502], ["O", 0.0845, 0.9425, 0.8992], ["Ti", 0.8034, 0.0449, 0.8443], ["Ti", 0.1685, 0.168, 0.7365], ["O", 0.922, 0.3876, 0.8677], ["B", 0.9381, 0.0469, 0.7704], ["O", 0.205, 0.9793, 0.823], ["O", 0.6454, 0.163, 0.8674], ["N", 0.3686, 0.5911, 0.5767], ["B", 0.8195, 0.6176, 0.7679], ["O", 0.5847, 0.4462, 0.6035], ["O", 0.0921, 0.2573, 0.7776], ["Ti", 0.0741, 0.7484, 0.6806], ["Ti", 0.6281, 0.2892, 0.6027], ["O", 0.8581, 0.544, 0.5397], ["Ti", 0.4719, 0.7266, 0.7065], ["Ti", 0.6477, 0.5688, 0.9247], ["Ti", 0.3384, 0.9742, 0.7941], ["O", 0.7437, 0.7143, 0.479], ["O", 0.2146, 0.8158, 0.5622], ["O", 0.5199, 0.9326, 0.6157], ["B", 0.1351, 0.3656, 0.7924], ["O", 0.0152, 0.9615, 0.6144], ["O", 0.1424, 0.1193, 0.6817], ["Ti", 0.8038, 0.3953, 0.8298], ["O", 0.4381, 0.2584, 0.9638], ["Ti", 0.1246, 0.7455, 0.9007], ["Ti", 0.34, 0.8983, 0.5032], ["Ti", 0.7397, 0.1561, 0.6946], ["Ti", 0.6301, 0.8007, 0.796], ["Ti", 0.0747, 0.0427, 0.8543], ["O", 0.7693, 0.9359, 0.9605], ["N", 0.783, 0.4866, 0.9505], ["O", 0.0417, 0.0854, 0.4581], ["O", 0.8289, 0.6089, 0.7243], ["Ti", 0.8551, 0.2178, 0.5272], ["O", 0.8957, 0.0592, 0.5355], ["O", 0.5111, 0.3508, 0.7265], ["O", 0.1254, 0.6177, 0.4403], ["O", 0.6152, 0.1142, 0.988], ["O", 0.4456, 0.8388, 0.8014], ["N", 0.6806, 0.3913, 0.8696], ["Ti", 0.3672, 0.7138, 0.8346], ["O", 0.4171, 0.2583, 0.881], ["O", 0.8309, 0.0984, 0.7546], ["B", 0.2082, 0.4763, 0.921], ["O", 0.4885, 0.6438, 0.6598], ["O", 0.619, 0.1122, 0.4461], ["Ti", 0.6702, 0.8708, 0.9175], ["O", 0.7931, 0.2563, 0.4778], ["O", 0.6961, 0.7124, 0.907], ["O", 0.3862, 0.0173, 0.5458], ["N", 0.1287, 0.7072, 0.6263], ["O", 0.2177, 0.1973, 0.474], ["O", 0.0438, 0.7454, 0.8595], ["O", 0.7458, 0.2488, 0.9232], ["O", 0.9943, 0.8004, 0.9509], ["O", 0.1547, 0.3843, 0.8338], ["Ti", 0.7717, 0.6799, 0.5326], ["O", 0.1622, 0.4593, 0.7673], ["O", 0.8572, 0.8023, 0.558], ["Ti", 0.6569, 0.9217, 0.6434], ["O", 0.6611, 0.0127, 0.6905], ["O", 0.1335, 0.6639, 0.7231], ["Ti", 0.3108, 0.219, 0.9307], ["O", 0.6102, 0.7784, 0.737], ["N", 0.3144, 0.7844, 0.8849], ["O", 0.2754, 0.4684, 0.9565], ["O", 0.8323, 0.5253, 0.7943], ["O", 0.3827, 0.6293, 0.7384], ["O", 0.8843, 0.8932, 0.4477], ["Ti", 0.4788, 0.1176, 0.87], ["B", 0.1566, 0.0897, 0.4756], ["O", 0.9856, 0.3071, 0.9538], ["O", 0.4306, 0.0862, 0.8167], ["O", 0.7063, 0.7731, 0.6632], ["Ti", 0.3873, 0.8904, 0.9221], ["O", 0.2857, 0.9058, 0.9655], ["O", 0.7895, 0.7358, 0.779], ["Ti", 0.0123, 0.0108, 0.6815], ["Ti", 0.4013, 0.2921, 0.69], ["Ti", 0.1612, 0.8784, 0.6125], ["O", 0.117, 0.5549, 0.5441], ["O", 0.6713, 0.2489, 0.6561], ["O", 0.5148, 0.8116, 0.9562]]}, "definitions": "The barrier for holes is the channel's valence edge less the insulator's, and that for electrons is the insulator's conduction edge less the channel's. By our own rule, the glass's valence edge passes over one filled level for every 20 anions, which in oxides usually puts it 0.2 to 0.7 eV under the highest, and with nitrogen can put it further. Its conduction edge passes over up to as many empty levels that are spread over fewer than ten atoms.", "notes_on_the_results": {"why_null": "Most of this design's stacks have no gap, so charge can cross their interfaces and pin the line-up. The mean barriers are left null, as are those of each stack with no gap."}, "run_times": ["r²SCAN and HSE06 on the channel's crystal in our DFT code (8 atoms): 40 s on 16 vCPUs (AMD EPYC).", "melt, quench and vibrations of the glass with PET-MAD, 6 runs (112 atoms): 1,031 to 2,638 s each on 4 vCPUs (AMD EPYC, Intel Xeon).", "r²SCAN relaxation of the glass in our DFT code, 6 runs (112 atoms): 287 to 1,018 s each on 16 vCPUs (AMD EPYC, Intel Xeon).", "levels of the glass in our DFT code, once with HSE06 and twice with dielectric-dependent PBE0, 6 runs (112 atoms): 287 to 1,979 s each on 16 vCPUs (AMD EPYC, Intel Xeon).", "melt and quench of the insulator on the channel with PET-MAD, 10 runs (230 atoms): 564 to 1,484 s each on 16 vCPUs (AMD EPYC, Intel Xeon).", "r²SCAN relaxation of the stack in our DFT code, 10 runs (230 atoms): 189 to 808 s each on 16 vCPUs (AMD EPYC, Intel Xeon)."]}